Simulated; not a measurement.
{"formula": "MgIr6P4", "space_group": "P-6m2", "property": "plasma frequency and Fermi velocity", "method": {"name": "r²SCAN", "program": "The DFT code and BoltzTraP2 26.3.1", "known_error": "In our tests on 28 metals, its plasma frequencies missed the measured ones by 13% in the median and were mostly too high, most of all in the magnets Fe and FeSn, at 1.7 and 2.6 times the measured."}, "notes": ["BoltzTraP2 interpolated the bands from 273 irreducible k-points. The sums over the Fermi surface are at 300 K, without spin–orbit coupling. The plasma frequency is Drude's, unscreened. All electrons are taken to have one mean free path λ, which isn't calculated. Correlations that make electrons heavier are left out."], "values": {"plasma_frequency_eV": 2.79, "rms_fermi_velocity_1e5_m_per_s": 3.04, "resistivity_times_mean_free_path_1e-16_ohm_m2": 20.8, "lowest_plasma_frequency_eV": 2.57, "highest_plasma_frequency_eV": 3.18, "resistivity_times_mean_free_path_along_best_axis_1e-16_ohm_m2": 16.8, "resistivity_times_mean_free_path_along_worst_axis_1e-16_ohm_m2": 23.6}, "structure": {"cell": {"a": 7.008, "c": 3.649}, "sites": [["Mg", "1a", 0, 0, 0], ["Ir", "3j", 0.5311, 0.4689, 0], ["Ir", "3k", 0.1896, 0.8104, 0.5], ["P", "1c", "1/3", "2/3", 0], ["P", "3k", 0.8146, 0.1854, 0.5]], "relaxed_in": "r²SCAN", "starting_structure": "a calculated one from the Alexandria database"}, "ground_state": {"method": "r²SCAN", "program": "dft", "energy_above_hull_meV_per_atom": 113, "magnetic_order": "none"}, "notes_on_the_results": {"notes": ["The plasma frequency is 2.57 eV in the ab plane and 3.18 along c, with a root mean square of 2.79. On their own k-mesh, these sums have 0.45 states per eV and atom at the Fermi level.", "The resistivity times λ is 23.6 × 10⁻¹⁶ Ω m² in the ab plane and 16.8 along c, with a harmonic mean of 20.8."]}, "run_times": {"this_property": ["r²SCAN single point with band energies (11 atoms, 396 k-points, bands at 56 k-points): 29 s on 4 vCPUs (Intel Xeon).", "r²SCAN single point with band energies, 4 runs (11 atoms, 396 k-points): from 9 s (bands at 273 k-points) to 26 s (bands at 320 k-points) on 16 vCPUs, summing to 60 s.", "BoltzTraP2, band interpolation and Boltzmann transport, 3 runs (11 atoms, 4 bands): from 3 s (56 irreducible k-points) to 5 s (273 irreducible k-points) on 4 vCPUs (Intel Xeon), summing to 11 s.", "Together these used 19 vCPU-minutes."]}}